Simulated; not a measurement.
{"formula": "Cs2SnSe2S", "space_group": "C2/m", "property": "vacancy", "of": {"defect": "S vacancy", "charge": 0}, "method": {"name": "r²SCAN+rVV10 supercell, relaxed in a fixed cell", "program": "dft", "known_error": "In 25 pure metals the vacancy's energy was 0.3 eV from the measured one on average and up to 1.1 eV off, and five vacancies other than O's in compounds with a gap were 0.2 to 1.1 eV too low; no alloy or metallic compound was checked, and of magnetic compounds only two oxides, whose O vacancies were 0.3 and 0.9 eV too high."}, "notes": ["It is in a supercell of 60 atoms that repeats every 10.5 Å.", "In the compound the chemical potential of S is at most its element's, and wherever it is lower, the vacancy costs less by as much.", "Only the neutral defect was calculated, though in a crystal with a gap a charged one may cost less.", "The values leave out spin–orbit coupling.", "The remaining notes are on the crystal's structure and ground state.", "The gap in r²SCAN+rVV10 is typically 20 to 30% too narrow, by our tests."], "values": {"formation_energy_with_its_atom_put_in_its_element_eV": 1.92, "the_same_with_no_atom_moved_eV": 2.57, "element_as": "orthorhombic S₈ (space group Fddd)", "change_of_net_moment_muB": 0.0}, "structure": {"cell": {"a": 14.584, "b": 7.39, "c": 10.487, "beta": 125.62}, "sites": [["Cs", "4i", 0.0826, 0, 0.3541], ["Cs", "4i", 0.297, 0, 0.1773], ["Sn", "4i", 0.3818, 0, 0.8129], ["Se", "4i", 0.1953, 0, 0.7662], ["Se", "4i", 0.3925, 0, 0.5868], ["S", "4g", 0, 0.254, 0]], "relaxed_in": "r²SCAN+rVV10", "starting_structure": "a calculated one, made by putting other elements into a structure from the Materials Project or the Crystallography Open Database and relaxing it with the learned potential PET-OMat"}, "ground_state": {"method": "r²SCAN+rVV10", "program": "dft", "energy_above_hull_meV_per_atom": 0, "magnetic_order": "none"}, "notes_on_the_results": {"notes": ["Relaxing moves the nearest atoms: 2 Sn by 0.20 Å inwards. The only distance that shortens by 0.4 Å or more, to under 3.6 Å, is Sn–Sn, from 3.39 to 2.83 Å.", "The crystal's gap in r²SCAN+rVV10 is 2.39 eV, and the vacancy leaves 2.0 electrons in it, about 0.4 eV above the valence band. Its empty levels lie down to about 0.2 eV under the conduction band.", "A learned potential (PET-OMat) gave DFT its first guess, and found no other low minimum by pushing the atoms around this vacancy."]}, "run_times": {"this_property": ["The learned potential PET-OMat, relaxations of a supercell with a vacancy (59 atoms, 1 defect position): 31 s on 16 vCPUs (AMD EPYC).", "r²SCAN+rVV10 relaxation in a fixed cell, 2 runs (6 k-points): 54 s (59 atoms, 4 steps) and 56 s (60 atoms, 5 steps) on 16 vCPUs (Intel Xeon).", "r²SCAN+rVV10 single point, 4 runs (59 atoms): from 64 s (6 k-points) to 77 s (6 k-points, spin-polarised) on 16 vCPUs (Intel Xeon), summing to 4.6 min.", "r²SCAN+rVV10 single point, 2 runs (12 atoms): 17 s (30 k-points) and 21 s (45 k-points) on 4 vCPUs (Intel Xeon).", "Together these used 1.9 vCPU-hours.", "Its runs, timed or not, include those on the perfect crystal, but not any shared ones behind its element's energy."]}}